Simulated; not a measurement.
{"fragment": "Hdmap", "formula": "C5H13NO", "abbreviations": {"Hdmap": "1-dimethylamino-2-propanol, C5H13NO"}, "face": "θ-CuAl₂(101)", "about": "Part of a network of reactions for the thermal atomic layer deposition of CuAl2 on itself. The slab was cut from the crystal at rev-vdW-DF2's lattice (a = 6.044, c = 4.870 Å), and is 6.3 Å thick, with its lowest 42% of atoms held and Al and Cu outermost. In rev-vdW-DF2 its surface energy is 20% above that of the lowest face that was tried, (001), at chemical potentials midway between those of the film's equilibria with its two neighbouring solids. In rev-vdW-DF2's tests of this slab with Cl, CO and an adatom, a finer k-mesh than the energies' moved an energy of adsorption by up to 0.03 eV (2.5%), a wider cell (where the site was the same) by 0.01 eV (1.1%), and more held layers by 0.11 eV (10.4%), where the percentages are of those energies' mean size. By rev-vdW-DF2's static energies this ending would take up more Al even at the film's Al-poor limit, so a lone fragment here binds to a face that would probably be partly covered. The film is taken to be this form of the crystal, though it may grow in another, or be amorphous.", "method": "Plane-wave PAW DFT. rev-vdW-DF2 made the structures and vibrations, from starts that learned potentials proposed, and r²SCAN+rVV10, optB88-vdW and RPBE are single points on those structures. optB88-vdW is close kin to rev-vdW-DF2, so their agreement shows little, and RPBE has no dispersion, so it binds large fragments too weakly. A star marks what is adsorbed. Each fragment is alone in its cell on a clean face, where a film that grows is crowded and rough. Energies are electronic, with no zero-point energy unless they say so. The slab is Al48Cu24, with its lowest 30 atoms held, in a cell of 1.41 nm² by 25 Å, with a dipole correction. Its k-mesh is 2×2 shifted for structures and 3×3 shifted for energies, which are extrapolated from a Gaussian smearing of 0.2 eV. Each energy had a search for lower electronic states. rev-vdW-DF2's also tested for a magnet, and the other methods have spin only where it found one. Free molecules and solids were relaxed in rev-vdW-DF2 too, in cells and meshes of their own, and each method has one cutoff for them and the slab. Atoms count as bonded within 1.22 times the sum of their covalent radii plus 0.1 Å, and hollows of different stacking aren't told apart. Wavenumbers are with the slab held still, so by the reduced mass the stretch of a bond to one of its atoms is too low, by up to about half where that atom is much the lighter.", "search": "The learned potential PET-MAD relaxed 112 starts, which were made by docking it at random sites. It then tried 96 changes to the lowest. Another learned potential relaxed 144 more starts. DFT relaxed 5 of the proposed structures.", "known_errors": ["Against 9 binding energies of H, O and small molecules on Ru, Rh and Ir, derived from measurements, the mean absolute error was 0.33 eV (29% of the mean size) in rev-vdW-DF2, 0.49 (43%) in r²SCAN+rVV10, 0.33 (29%) in optB88-vdW and 0.29 (25%) in RPBE. In rev-vdW-DF2, all of them were too strong. RPBE's error is mostly that of NH₃ and two alkanes, which it binds too weakly or not at all. In rev-vdW-DF2, 7 differences between them of over 0.2 eV (0.61 on average) were 25% off, and 100% had the right sign. So rev-vdW-DF2 missed our pass mark (0.2 eV and 25%, with differences under 50% off and 85% right in sign). Trends between faces are barely tested. No measured case had a halogen, a precursor or a large ligand, or was on Mo or a compound.", "A random 75 early fragments were searched again, about three times as hard and from another seed. In rev-vdW-DF2 that found a state over 0.1 eV lower (3% of a mean formation energy) in 6 of them, by at most 0.8 eV. The larger ones among them had had about 50 to 65 starts on PET-MAD, where later ones have 112."], "first_starts_that_became_something_else_on_PET-MAD": {"CH3NH(CH3)CH2CH(CH3)O*": 9}, "adsorption_energy_eV": {"reaction": "Hdmap(g) → Hdmap*", "rev-vdW-DF2": -1.43, "r²SCAN+rVV10": -1.63, "optB88-vdW": -1.52, "RPBE": -0.16, "range": "1.47 eV, 124% of their mean size (0.20 eV without RPBE)", "signs": "agree"}, "formation_energy_eV": {"reaction": "5 CH4(g) + H2O(g) + NH3(g) → Hdmap* + 6 H2(g)", "rev-vdW-DF2": 3.08, "r²SCAN+rVV10": 3.45, "optB88-vdW": 2.96, "RPBE": 5.47, "range": "2.51 eV, 67% of their mean size (0.49 eV without RPBE)", "signs": "agree"}, "desorption": {"about": "Whole, by detailed balance with an ideal gas, assuming that every collision sticks with no barrier, on 15 sites a nm². It may react sooner. The adsorbate's atoms vibrate harmonically on a rigid slab, with imaginary modes and those under 50 cm⁻¹ raised to that, which understates the entropy of what is loosely bound.", "°C": [200, 300, 400], "rev-vdW-DF2_zero_point_change_on_adsorbing_eV": 0.03, "free_energy_of_adsorption_at_10_Pa_eV": {"rev-vdW-DF2": [0.0, 0.28, 0.56], "r²SCAN+rVV10": [-0.21, 0.08, 0.36], "optB88-vdW": [-0.1, 0.19, 0.47]}, "log10_rate_constant_per_s": {"rev-vdW-DF2": [3.8, 6.3, 8.0], "r²SCAN+rVV10": [1.7, 4.6, 6.5], "optB88-vdW": [2.9, 5.5, 7.4], "range": [2.1, 1.7, 1.5]}, "unbound_at_this_structure_or_too_weakly_bound_for_a_rate_in": ["RPBE"]}, "in_rev-vdW-DF2": {"bonded": "O to 1 Al; N to 1 Al", "bonds_to_the_slab_Å": {"O7–Al(s)": [2.02], "N12–Al(s)": [2.2]}, "own_bonds_Å": {"C1–C5": 1.51, "C5–O7": 1.46, "C5–C9": 1.52, "C9–N12": 1.48, "N12–C13": 1.48, "N12–C17": 1.48}, "bader_charge_e": -0.25, "bader_charges_e": {"C1": 0.02, "C5": 0.45, "O7": -1.25, "C9": 0.29, "N12": -1.1, "C13": 0.28, "C17": 0.28}, "work_function_eV": {"clean": 4.6, "with_it": 3.28}, "largest_move_of_a_slab_atom_Å": 0.36, "wavenumbers_cm-1": "52 65 77 113 137 150 177 194 240 255 261 286 332 348 402 444 462 484 557 814 817 916 922 992 1005 1045 1070 1079 1098 1159 1176 1226 1233 1270 1316 1325 1367 1376 1388 1409 1423 1429 1431 1436 1441 1443 1449 2905 2909 2914 2924 2945 2962 2984 2986 3009 3013 3014 3023 3040", "poses_and_their_eV_above_it_on_the_structures_mesh": [["O to 1 Al; N to 1 Al", 0.0], ["O to 1 Al; N to 1 Al", 0.02], ["N to 1 Al", 0.32]], "structure_Å": "C1 0.00 0.00 3.20; H2 0.44 -0.81 2.60; H3 0.56 0.92 3.01; H4 0.11 -0.25 4.27; C5 -1.47 0.18 2.88; H6 -1.89 1.01 3.48; O7 -1.69 0.53 1.48; H8 -0.91 1.01 1.06; C9 -2.27 -1.10 3.07; H10 -1.71 -1.94 2.62; H11 -2.42 -1.30 4.14; N12 -3.57 -1.01 2.36; C13 -4.23 -2.34 2.42; H14 -3.59 -3.08 1.93; H15 -4.41 -2.63 3.47; H16 -5.19 -2.29 1.90; C17 -4.46 0.00 2.99; H18 -5.43 -0.02 2.48; H19 -4.59 -0.24 4.06; H20 -4.04 1.00 2.88; Al(s) -3.07 -0.36 0.32"}, "run_times": ["a search for a fragment's poses with the learned potential PET-MAD (92 atoms): 969 s on 16 vCPUs (Intel Xeon).", "relaxations with a learned potential, and not DFT (92 atoms): 45 s on one shared H100.", "rev-vdW-DF2 relaxation of a slab, 6 runs (72 to 92 atoms): 53 to 700 s each on 16 vCPUs (AMD EPYC, Intel Xeon).", "rev-vdW-DF2 single point on a slab, with a search for lower electronic states, 3 runs (72 to 92 atoms): 18 to 393 s each on 16 vCPUs (AMD EPYC, Intel Xeon).", "r²SCAN+rVV10 single point on a slab, with a search for lower electronic states, 2 runs (72 to 92 atoms): 176 to 322 s each on 16 vCPUs (Intel Xeon).", "optB88-vdW single point on a slab, with a search for lower electronic states, 2 runs (72 to 92 atoms): 32 to 52 s each on 16 vCPUs (AMD EPYC, Intel Xeon).", "RPBE single point on a slab, with a search for lower electronic states, 2 runs (72 to 92 atoms): 27 to 44 s each on 16 vCPUs (AMD EPYC).", "rev-vdW-DF2 force constants of an adsorbate by finite differences in the DFT code, 4 runs (92 atoms): 357 to 684 s each on 16 vCPUs (AMD EPYC, Intel Xeon)."]}